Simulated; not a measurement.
{"formula": "NdAl3(BO3)4", "space_group": "C2/c", "property": "Bader charges", "method": {"name": "r²SCAN, with Bader's analysis of the density", "program": "our DFT code", "known_error": "In our tests on ten compounds of lanthanides with 4f in the core, our DFT code's charge on the lanthanide was 0.03 to 0.08 e higher than VASP's, and no other element's differed by more."}, "notes": ["Sites are numbered by element in the order of the structure's list, and are given only where an element's atoms differ by 0.05 e or more.", "A Bader charge is not an oxidation state: in a salt it's usually smaller, and in an alloy it also counts how the atoms share the space.", "Our own script averages the atoms' charges, and gives any maximum of the density on a bond between two like atoms of a non-metal or metalloid to those atoms.", "The remaining notes are on the crystal's structure and ground state.", "Nd is calculated as trivalent, with its 4f electrons held in the core, so their moment and levels are left out. Its PAW file is pslibrary's, regenerated with an added f projector that was set by agreement with VASP.", "The gap in r²SCAN is usually too narrow, but the 4f levels that are left out, above all Pr's and Tb's, can really lie inside a wide gap, and make the real one narrower still."], "values": {"mean_charges_e": {"Nd": 2.29, "Al": 2.61, "B": 2.43, "O": -1.65}, "charges_of_unlike_sites_e": {"O1": -1.63, "O2": -1.63, "O3": -1.68, "O4": -1.67, "O5": -1.63, "O6": -1.67}, "mean_basin_volumes_Å3": {"Nd": 15.7, "Al": 3.2, "B": 1.4, "O": 12.8}}, "structure": {"cell": {"a": 7.262, "b": 9.364, "c": 11.132, "beta": 103.38}, "sites": [["Nd", "4e", 0, 0.0374, 0.25], ["Al", "4e", 0, 0.5894, 0.25], ["Al", "8f", 0.0556, 0.2505, 0.5286], ["B", "8f", 0.1929, 0.3151, 0.2221], ["B", "8f", 0.2483, 0.4711, 0.9943], ["O", "8f", 0.0613, 0.2435, 0.1369], ["O", "8f", 0.0956, 0.099, 0.9387], ["O", "8f", 0.0951, 0.3978, 0.9256], ["O", "8f", 0.1602, 0.2628, 0.7053], ["O", "8f", 0.187, 0.4581, 0.2423], ["O", "8f", 0.2494, 0.1191, 0.4963]], "relaxed_in": "r²SCAN", "starting_structure": "a calculated one from the Materials Project"}, "ground_state": {"method": "r²SCAN", "program": "our DFT code", "energy_above_hull_meV_per_atom": 0, "magnetic_order_without_4f_moments": "none"}, "run_times": {"this_property": ["Our DFT code, r²SCAN single point with Bader charges (40 atoms, 120 k-points): 18 s on 16 vCPUs (AMD EPYC)."]}}